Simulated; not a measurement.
{"formula": "Li2MgHg4Cd", "space_group": "R-3m", "property": "relaxed structure and formation energy", "method": {"name": "r²SCAN", "program": "our DFT code", "known_error": "On alloys and other crystals with few anions or none in our tests, it missed measured formation enthalpies by 0.05 eV per atom and volumes by 1.5% on average. Its competing phases and elements may have used any of our builds. Put on one zero, their energies agreed within 0.13 meV per atom in nine of ten, but about one magnetic run in fifty ended in another state."}, "notes": ["A learned potential took the relaxation's first steps, and DFT finished it. No distortion of lower symmetry was looked for, except any that an order of spins or orbitals brings, so the crystal may be unstable against one.", "The values with spin–orbit coupling rest on a further run, with no atom moved. All the others leave it out. In our tests on six compounds, our DFT code and VASP differed by 0.01 eV per atom on average in the coupling's effect on the formation energy.", "The hull is built from a list of measured and predicted phases of these elements, in the same method. Most of those were relaxed by a learned potential and then loosely by DFT, which in a few left the potential's cell as it was.", "The states at the Fermi level are averaged over about 0.1 eV.", "A label such as Hg1 counts that element's sites, in the structure's order.", "Our list of phases has no other structure of this formula, so none was compared."], "values": {"formation_energy_eV_per_atom": -0.261, "energy_above_hull_meV_per_atom": 3, "cohesive_energy_eV_per_atom": 1.23, "band_gap_eV": 0.0, "states_at_fermi_level_per_eV_per_atom": 0.25, "unenhanced_sommerfeld_coefficient_mJ_per_K2_per_mol_of_atoms": 0.6, "density_g_per_cm3": 9.93, "volume_Å3_per_atom": 19.93, "magnetic_order": "none", "formation_energy_with_spin_orbit_eV_per_atom": -0.3, "band_gap_with_spin_orbit_eV": 0.0, "states_at_fermi_level_with_spin_orbit_per_eV_per_atom": 0.26, "dimensions_of_bonding": 3, "is_polar": false, "nearest_neighbours_Å": {"Mg–Hg": 2.88, "Li–Hg": 2.92, "Hg–Cd": 2.98}, "neighbours": {"Li": "8 Hg at 2.92 to 3.00 Å, 3 Cd at 3.39 Å and 3 Mg at 3.44 Å", "Mg": "8 Hg (2 at 2.88 and 6 at 2.94 Å) and 6 Li at 3.44 Å", "Hg1": "1 Mg at 2.88 Å, 4 Li (3 at 2.92 and 1 at 3.00 Å), 3 Cd at 2.98 Å and 3 Hg at 3.41 Å", "Hg2": "3 Mg at 2.94 Å, 4 Li (1 at 2.94 and 3 at 2.99 Å), 1 Cd at 3.03 Å and 6 Hg (3 at 3.34 and 3 at 3.41 Å)", "Cd": "8 Hg (6 at 2.98 and 2 at 3.03 Å) and 6 Li at 3.39 Å"}, "lowest_mixture_of_other_formulas": [{"formula": "LiMg2Hg3", "space_group": "P2/m", "share_of_atoms": 0.375, "formation_energy_eV_per_atom": -0.285, "structure_is_from": "Alexandria"}, {"formula": "LiHg2Cd", "space_group": "Fm-3m", "share_of_atoms": 0.25, "formation_energy_eV_per_atom": -0.216, "structure_is_from": "the Materials Project"}, {"formula": "LiHg2", "space_group": "I4/mmm", "share_of_atoms": 0.188, "formation_energy_eV_per_atom": -0.28, "structure_is_from": "OQMD"}, {"formula": "LiHgCd", "space_group": "P6_3/mmc", "share_of_atoms": 0.188, "formation_energy_eV_per_atom": -0.274, "structure_is_by_analogy": true}], "energy_above_that_mixture_meV_per_atom": 3}, "structure": {"cell": {"a": 4.826, "c": 23.71}, "sites": [["Li", "6c", 0, 0, 0.2483], ["Mg", "3a", 0, 0, 0], ["Hg", "6c", 0, 0, 0.1216], ["Hg", "6c", 0, 0, 0.3723], ["Cd", "3b", 0, 0, 0.5]], "relaxed_in": "r²SCAN", "before_relaxation": {"source": "a calculated one from the Alexandria database", "space_group": "R-3m", "cell": {"a": 4.908, "c": 23.835}, "sites": [["Li", "6c", 0, 0, 0.2475], ["Mg", "3a", 0, 0, 0], ["Hg", "6c", 0, 0, 0.1229], ["Hg", "6c", 0, 0, 0.3704], ["Cd", "3b", 0, 0, 0.5]]}}, "notes_on_the_results": {"notes": ["The formation energy is relative to bcc Li, hcp Mg, solid Hg and hcp Cd.", "No lower state came from starting with parallel spins."]}, "run_times": {"relaxation_and_ground_state": ["The learned potential PET-MAD, first guess at the structure, which DFT may not use (8 atoms): 10 s on 4 vCPUs (Intel Xeon).", "Our DFT code, r²SCAN single point, 5 runs (8 atoms): from 7 s (64 k-points, spin-polarised) to 14 s (242 k-points, spin-polarised, light settings) on 4 vCPUs (Intel Xeon), summing to 52 s.", "Our DFT code, r²SCAN relaxation (8 atoms, 256 k-points, 4 steps): 13 s on 4 vCPUs (Intel Xeon).", "Our DFT code, r²SCAN single point with band energies (8 atoms, 256 k-points, bands at 154 k-points): 12 s on 16 vCPUs (Intel Xeon).", "Our DFT code, r²SCAN single point with density of states (8 atoms, 108 k-points, 864-point k-mesh for the density of states): 16 s on 4 vCPUs (Intel Xeon).", "Our DFT code, r²SCAN+SOC single point with density of states (8 atoms, 108 k-points, 864-point k-mesh for the density of states): 16 s on 16 vCPUs (Intel Xeon).", "Together these used 14 vCPU-minutes."]}}